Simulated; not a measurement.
{"formula": "NaOH·H2O", "space_group": "Pbca", "property": "Seebeck coefficient against doping and temperature", "of": {"carriers": "electrons"}, "method": {"name": "Boltzmann equation at a constant relaxation time, on r²SCAN's bands with spin–orbit coupling and without rVV10", "program": "The DFT code and BoltzTraP2 26.3.1", "known_error": "In our only tests with gaps over 1 eV in r²SCAN, on three oxides and TiCoSb, whose gaps reach 2.2 eV, it fell short of all 14 measured coefficients, typically by a third. Our checks add no k-points between the lines that a note describes, so a value can occasionally be off by several times what they show, above all where many bands cross near an edge, as in a supercell."}, "notes": ["Each mass is that of one parabolic band with as many electrons and the same conductivity or Seebeck coefficient.", "The values without an axis are for grains of all orientations side by side.", "While one sign of carrier conducts, the coefficient depends on how the relaxation time changes with energy, and not on its length. The second set of values has scattering in proportion to the density of states, which in doped crystals missed measurements by more, nearly always falling short, and sometimes had the wrong sign.", "The highest power factor is sought among the dopings of 10¹⁷ to 10²¹ per cm³ that give the coefficient the carriers' own sign, and leave the Fermi level within 0.5 eV of the gap.", "Doping only moves the Fermi level in the static crystal's bands, which is crude at 10²¹ per cm³. Phonon drag and polarons are left out, and whether the crystal can be so doped or so heated isn't calculated.", "The remaining notes are on the crystal's structure and ground state.", "The gap in r²SCAN+rVV10 is typically 20 to 30% too narrow, by our tests."], "caution": "Some of these results are doubtful; see the notes after them.", "values": {"net_doping_per_cm3": [1e+18, 1e+19, 1e+20, 1e+21], "seebeck_coefficient_microvolt_per_K": {"300 K": [-404, -213, -69, null], "600 K": [-494, -299, -124, null], "900 K": [-548, -351, -167, null]}, "seebeck_coefficient_with_scattering_by_density_of_states_microvolt_per_K": {"300 K": [-360, -173, -45, null], "600 K": [-448, -254, -89, null], "900 K": [-500, -304, -125, null]}, "seebeck_coefficient_by_axis_microvolt_per_K": {"a": {"300 K": [-404, -213, -68, null], "600 K": [-494, -299, -124, null], "900 K": [-548, -351, -167, null]}, "b": {"300 K": [-404, -213, -69, null], "600 K": [-494, -299, -125, null], "900 K": [-549, -352, -168, null]}, "c": {"300 K": [-404, -213, -68, null], "600 K": [-494, -299, -124, null], "900 K": [-548, -351, -167, null]}}, "conductivity_over_relaxation_time_1e18_per_ohm_m_s": {"300 K": [0.056, 0.55, 5.4, null], "600 K": [0.054, 0.54, 5.3, null], "900 K": [0.053, 0.53, 5.2, null]}, "conductivity_over_relaxation_time_by_axis_1e18_per_ohm_m_s": {"a": {"300 K": [0.057, 0.57, 5.5, null], "600 K": [0.056, 0.56, 5.4, null], "900 K": [0.055, 0.55, 5.3, null]}, "b": {"300 K": [0.053, 0.52, 5.1, null], "600 K": [0.052, 0.51, 5.0, null], "900 K": [0.051, 0.5, 5.0, null]}, "c": {"300 K": [0.057, 0.57, 5.5, null], "600 K": [0.056, 0.56, 5.4, null], "900 K": [0.055, 0.55, 5.3, null]}}, "fermi_level_above_the_conduction_band_bottom_eV": {"300 K": [-0.05, 0.01, 0.15, null], "600 K": [-0.17, -0.04, 0.14, null], "900 K": [-0.3, -0.11, 0.11, null]}, "conductivity_mass_in_electron_masses": {"300 K": [0.51, 0.51, 0.53, null], "600 K": [0.52, 0.52, 0.53, null], "900 K": [0.53, 0.53, 0.54, null]}, "seebeck_mass_in_electron_masses": {"300 K": [0.5, 0.5, 0.51, null], "600 K": [0.5, 0.5, 0.51, null], "900 K": [0.51, 0.51, 0.51, null]}, "highest_power_factor_over_relaxation_time_1e10_W_per_m_K2_s": {"300 K": 3.0, "600 K": 8.2, "900 K": 15}, "doping_at_that_power_factor_per_cm3": {"300 K": 3e+19, "600 K": 9e+19, "900 K": 2e+20}, "seebeck_coefficient_at_that_power_factor_microvolt_per_K": {"300 K": -128, "600 K": -132, "900 K": -131}, "gap_of_these_bands_eV": 5.07}, "structure": {"cell": {"a": 5.877, "b": 11.24, "c": 6.185}, "sites": [["Na", "8c", 0.2166, 0.0541, 0.1383], ["O", "8c", 0.0397, 0.6123, 0.8663], ["O", "8c", 0.1347, 0.6322, 0.4567], ["H", "8c", 0.049, 0.6337, 0.7089], ["H", "8c", 0.1154, 0.131, 0.5733], ["H", "8c", 0.1184, 0.7161, 0.4237]], "relaxed_in": "r²SCAN+rVV10", "starting_structure": "a calculated one from the Materials Project"}, "ground_state": {"method": "r²SCAN+rVV10", "program": "dft", "energy_above_hull_meV_per_atom": 0, "magnetic_order": "none"}, "notes_on_the_results": {"notes": ["The bands have a gap of 5.07 eV, against a gap of 5.07 eV without spin–orbit coupling.", "Within 0.3 eV of their bottom, the conduction bands have minima at Γ (one valley).", "The sums count the calculated bands' states within 1.2 eV of the band edges, with BoltzTraP2's limit on the Fermi function's argument (fd._FD_XMAX) set to 60. For the second set, our script finds the mean squared velocity at each energy in bins of 0.005 meV, on up to eight randomly shifted k-meshes.", "BoltzTraP2 interpolated the bands from 378 k-points that symmetry leaves distinct, and misses further points near the edges by about 1 meV. The crystal's lattice planes lie up to 11.2 Å apart, so each k-point near a band edge was put on a line of 16 across the zone, at right angles to those planes. As a check, the sums were repeated with lines of half as many, and with a Fourier series that is smoother from one line to the next, each time with other random shifts. That changes the given tables of Seebeck coefficients and conductivities by 2% or less, with a coefficient's size taken as at least 86 μV/K and at most 500.", "A null Seebeck coefficient at one doping is where the Fermi level would lie over 0.5 eV beyond the gap, which wasn't calculated."]}, "run_times": {"this_property": ["r²SCAN single point (48 atoms, 24 k-points): 14 s on 4 vCPUs (AMD EPYC).", "r²SCAN single point (48 atoms, 100 k-points): 10 s on 16 vCPUs (AMD EPYC).", "r²SCAN single point with band energies, 2 runs (48 atoms, 24 k-points): 7 s (bands at 11 k-points) and 17 s (bands at 55 k-points) on 16 vCPUs (AMD EPYC).", "r²SCAN+SOC single point with band energies, 3 runs (48 atoms, 24 k-points): from 21 s (bands at 27 k-points) to 81 s (bands at 59 k-points) on 16 vCPUs (Intel Xeon), summing to 2.7 min.", "r²SCAN+SOC single point with band energies, 2 runs (48 atoms, 24 k-points): 2.1 min (bands at 152 k-points) and 3.4 min (bands at 153 k-points) on 16 vCPUs (Intel Xeon).", "BoltzTraP2, band interpolation and Boltzmann transport, 3 runs (48 atoms, 22 bands): from 36 s (204 irreducible k-points) to 38 s (378 irreducible k-points) on 4 vCPUs (Intel Xeon), summing to 1.9 min.", "BoltzTraP2, band interpolation and search for valleys (48 atoms, 22 bands, 79 irreducible k-points): 3 s on 4 vCPUs (Intel Xeon).", "Together these used 2.5 vCPU-hours."]}}